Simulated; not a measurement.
{"formula": "NiSO4", "space_group": "Pmn2_1", "property": "relaxed structure and formation energy", "method": {"name": "r²SCAN+U (U = 2.4 eV on Ni)", "program": "dft", "known_error": "On oxides and halides with a U in our tests, it missed measured formation enthalpies by 0.03 eV per atom and volumes by 1% on average. Its competing phases and elements may have used any of our builds. Put on one zero, their energies agreed within 0.13 meV per atom in nine of ten, but about one magnetic run in fifty ended in another state."}, "notes": ["A learned potential took the relaxation's first steps, and DFT finished it. No distortion of lower symmetry was looked for, except any that an order of spins or orbitals brings, so the crystal may be unstable against one.", "The hull is built from a list of measured and predicted phases of these elements, in the same method. Most of those were relaxed by a learned potential and then loosely by DFT, which in a few left the potential's cell as it was.", "The energies of the metals with a U, and of O₂, F₂ and Cl₂, each have a shift that is fitted to measured formation enthalpies.", "A label such as O1 counts that element's sites, in the structure's order.", "The formation energy is relative to Ni's fitted energy, orthorhombic S₈ and O₂'s fitted energy.", "Its gap is called direct or indirect in the zone of the magnetic cell, which is twice as large as the crystal's primitive cell and folds its bands.", "In our tests on oxides of divalent Mn or Ni, the gap in r²SCAN with a U was mostly too narrow, by up to 1.8 eV.", "r²SCAN+U can choose the wrong magnetic order, or give one to a crystal that really has none."], "values": {"formation_energy_eV_per_atom": -1.472, "energy_above_hull_meV_per_atom": 49, "band_gap_eV": 4.02, "gap_is_direct": false, "least_direct_gap_eV": 4.09, "density_g_per_cm3": 4.09, "volume_Å3_per_atom": 10.46, "magnetic_order": "antiferromagnetic", "kind_of_order_is_decided_in_this_method": true, "net_moment_μB_per_formula_unit": 0.0, "dimensions_of_bonding": 3, "is_polar": true, "nearest_neighbours_Å": {"S–O": 1.45, "Ni–O": 2.05}, "neighbours": {"Ni": "6 O (2 at 2.05 and 4 at 2.11 Å) [NiO₆ octahedron, angles 68 to 112°]", "S": "4 O (1 at 1.45, 1 at 1.46 and 2 at 1.51 Å)", "O1": "1 S at 1.45 Å and 1 Ni at 2.11 Å (S–O–Ni 151°)", "O2": "1 S at 1.46 Å and 1 Ni at 2.11 Å (S–O–Ni 132°)", "O3": "1 S at 1.51 Å and 2 Ni at 2.05 and 2.11 Å"}, "shortest_distances_of_other_pairs_Å": {"Ni–Ni": 3.73}, "lowest_mixture_of_other_formulas": [{"formula": "NiS2O7", "space_group": "P2_1", "share_of_atoms": 0.556, "formation_energy_eV_per_atom": -1.45, "structure_is_from": "our own calculations"}, {"formula": "Ni2O(SO4)", "space_group": "C2/m", "share_of_atoms": 0.444, "formation_energy_eV_per_atom": -1.381, "structure_is_from": "OQMD"}], "energy_above_that_mixture_meV_per_atom": -52}, "measured": ["Measured on NiSO4 (orthorhombic, Cmcm): density 4.01 g/cm³ (298 K).", "Measured on NiSO4 (orthorhombic (I), Cmcm): density 4.01 g/cm³ (X-ray density, X-ray diffraction).", "Measured on NiSO4 (Cmcm): formation enthalpy -873 kJ/mol (powder, 298.15 K, calorimetry).", "Measured on NiSO4 (orthorhombic, Cmcm): formation enthalpy -873.2 kJ/mol (298 K).", "Measured on NiSO4 (Cmcm): volume 10.68 Å³/atom (diffraction)."], "structure": {"cell": {"a": 5.761, "b": 4.707, "c": 4.63}, "sites": [["Ni", "2a", 0, 0.0564, 0], ["S", "2a", 0, 0.6605, 0.4206], ["O", "2a", 0, 0.3658, 0.3295], ["O", "2a", 0, 0.6925, 0.734], ["O", "4b", 0.204, 0.8164, 0.2895]], "relaxed_in": "r²SCAN+U (U = 2.4 eV on Ni)", "before_relaxation": {"source": "a calculated one from the Open Quantum Materials Database", "space_group": "Pmn2_1", "cell": {"a": 5.744, "b": 4.667, "c": 4.587}, "sites": [["Ni", "2a", 0, 0.0595, 0], ["S", "2a", 0, 0.6594, 0.4235], ["O", "2a", 0, 0.3612, 0.332], ["O", "2a", 0, 0.6908, 0.7407], ["O", "4b", 0.205, 0.817, 0.2899]]}}, "notes_on_the_results": {"notes": ["Through its 6 O, Ni shares an edge with 1 S, and corners with 4 Ni (Ni–O–Ni 127°) and 4 S. Through its 4 O, S shares an edge with 1 Ni, and corners with 4 Ni.", "The crystal lies 49 meV per atom above another structure of this formula, a measured one (COD 2310561) in space group Cmcm. That structure has a formation energy of −1.521 eV per atom and 10.7 Å³ per atom, and is listed with 12 atoms in its primitive cell. On its own mesh of k-points, that structure's gap is 3.8 eV in r²SCAN+U (a full calculation may find another magnetic order, and a gap that differs by about 1 eV).", "Occupations of the d shells' natural orbitals, out of 1 for each spin, with U = 2.4 eV on Ni: Ni, majority 1.00 × 4, 0.99 and minority 1.00 × 3, 0.12, 0.10."]}, "run_times": {"relaxation_and_ground_state": ["The learned potential PET-OMat, first guess at the structure, which DFT may not use (12 atoms): 10 s on 4 vCPUs (AMD EPYC).", "r²SCAN+U single point, 16 runs: from 7 s (12 atoms, 72 k-points, light settings) to 38 s (12 atoms, 300 k-points, spin-polarised) on 4 vCPUs (AMD EPYC), summing to 4.3 min.", "r²SCAN+U single point, 4 runs (24 atoms, spin-polarised): from 7 s (45 k-points, light settings) to 15 s (150 k-points) on 16 vCPUs (AMD EPYC), summing to 37 s.", "r²SCAN+U relaxation (12 atoms, 72 k-points, spin-polarised, 6 steps): 21 s on 4 vCPUs (AMD EPYC).", "r²SCAN+U single point with band energies, 2 runs (24 atoms, 150 k-points, spin-polarised): 27 s (bands at 39 k-points) and 43 s (bands at 80 k-points) on 16 vCPUs (AMD EPYC).", "Together these used 48 vCPU-minutes."]}}